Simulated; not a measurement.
{"formula": "Sc4AuS2", "space_group": "Cmcm", "property": "Mössbauer parameters", "of": {"nucleus": "197Au"}, "method": {"name": "r²SCAN", "program": "dft", "known_error": "Those of linear gold(I) were 11 to 38% too small, and those of square-planar gold(III) up to 1.9 mm/s off, most of all where the measured one is near zero."}, "notes": ["Spin–orbit coupling is left out, which can move the gradients at and beside Au. In our tests it moved some heavy elements' by next to nothing, and Bi's in Bi₂Se₃ by over half.", "Where the asymmetry is near 1, the signs and Vzz's axis say little.", "The line was fitted to shifts from −1.47 to +2.45 mm/s, so one outside that range may be further off."], "structure": {"cell": {"a": 3.63, "b": 12.026, "c": 12.653}, "sites": [["Sc", "4a", 0, 0, 0], ["Sc", "4c", 0, 0.4348, 0.25], ["Sc", "8f", 0, 0.2739, 0.6221], ["Au", "4c", 0, 0.1095, 0.25], ["S", "8f", 0, 0.3633, 0.0594]], "relaxed_in": "r²SCAN", "starting_structure": "a calculated one from the Alexandria database"}, "values": {"sites": {"Au": {"isomer_shift_mm_per_s": null, "quadrupole_splitting_mm_per_s": -2.48, "Vzz_1e21_V_per_m2": -21.0, "asymmetry": 0.85, "Vzz_axis": "along c"}}}, "ground_state": {"method": "r²SCAN", "program": "dft", "energy_above_hull_meV_per_atom": 12, "magnetic_order": "none"}, "notes_on_the_results": {"notes": ["The parameters are for atoms at rest. Velocities are for the γ ray of 77.3 keV. The splitting has the sign of eQVzz, for the ground level's tabulated quadrupole moment Q of +547 mb (Stone, IAEA, INDC(NDS)-0833, 2021).", "At Au the isomer shift comes out as +6.77 mm/s.", "By Löwdin's projections in the DFT code, Au's d orbitals hold 9.54 electrons, and dxy + dx²−y² − (dxz + dyz)/2 − dz² is −0.01, with z along the axis of Vzz. These counts move charge from anions to cations, so they compare only between sites with like neighbours, and to about 0.03 electron. A positive imbalance makes Vzz more positive, but uneven p orbitals, which aren't counted, often outweigh it.", "The isomer shift is against a source in Pt, from the density at the nucleus by a straight line that is fitted to the measured shifts of 12 sites. It misses those by nearly a fifth of their range, so the shift isn't given as a value."]}, "run_times": {"this_property": ["r²SCAN single point with electric field gradients (14 atoms, 720 k-points): 2.9 min on 4 vCPUs (Intel Xeon).", "r²SCAN single point with electric field gradients on a coarser k-mesh as a check (14 atoms, 324 k-points): 36 s on 4 vCPUs (Intel Xeon).", "r²SCAN single point (14 atoms, 324 k-points): 16 s on 16 vCPUs (AMD EPYC).", "Together these used 18 vCPU-minutes."]}}